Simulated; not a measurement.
{"formula": "Sr3B6O11F2", "space_group": "P2_1", "property": "large polarons", "method": {"name": "r²SCAN, by Fröhlich's model and Feynman's solution of it, from the band masses, the Born charges and the vibrations at Γ", "program": "dft", "known_error": "In our tests on six simple semiconductors and halides, the electrons' coupling lay within 20% of the value that follows from measurements in five (listed by Devreese, arXiv:cond-mat/0004497) and was half of it in CuCl (whose measured phonon we took from memory), and holes, edges of d or f bands and compounds of Pb, Bi or Po weren't tested."}, "notes": ["Masses are in electron masses, at the polar phonons' energy from each band edge, and α is the Fröhlich coupling. The model leaves out short-range forces, which can trap a carrier whatever its α.", "The remaining notes are on the crystal's structure and ground state.", "The gap in r²SCAN is typically 20 to 30% too narrow, by our tests."], "caution": "Some of these results are doubtful; see the notes after them.", "values": {"electron_frohlich_coupling": 3.27, "electron_polaron_binding_meV": 205, "electron_polaron_mass_m_e": 1.2, "hole_frohlich_coupling": 17.4, "hole_polaron_binding_meV": null, "hole_polaron_mass_m_e": null, "mean_longitudinal_polar_phonon_meV": 60}, "structure": {"cell": {"a": 6.386, "b": 8.251, "c": 9.391, "beta": 101.55}, "sites": [["Sr", "2a", 0.0192, 0, 0.2369], ["Sr", "2a", 0.4354, 0.6391, 0.4683], ["Sr", "2a", 0.4536, 0.1555, 0.9474], ["B", "2a", 0.0094, 0.3154, 0.4439], ["B", "2a", 0.0698, 0.6382, 0.1436], ["B", "2a", 0.1044, 0.8607, 0.9369], ["B", "2a", 0.1078, 0.0988, 0.6272], ["B", "2a", 0.27, 0.3782, 0.2101], ["B", "2a", 0.3289, 0.8543, 0.7334], ["O", "2a", 0.0135, 0.1935, 0.7277], ["O", "2a", 0.0518, 0.4772, 0.4487], ["O", "2a", 0.0779, 0.0367, 0.9571], ["O", "2a", 0.0881, 0.292, 0.1628], ["O", "2a", 0.136, 0.7843, 0.079], ["O", "2a", 0.1622, 0.2111, 0.5148], ["O", "2a", 0.1809, 0.7518, 0.6281], ["O", "2a", 0.2726, 0.5435, 0.2003], ["O", "2a", 0.2959, 0.8265, 0.8785], ["O", "2a", 0.3075, 0.0237, 0.692], ["O", "2a", 0.4518, 0.295, 0.2727], ["F", "2a", 0.3357, 0.4404, 0.9021], ["F", "2a", 0.3722, 0.9209, 0.3884]], "relaxed_in": "r²SCAN", "starting_structure": "a measured one from the Crystallography Open Database"}, "ground_state": {"method": "r²SCAN", "program": "dft", "energy_above_hull_meV_per_atom": 0, "magnetic_order": "none"}, "notes_on_the_results": {"notes": ["ε∞ is 2.64 and ε₀ is 7.98, and 1/ε∞ − 1/ε₀, as a mean over directions, is 0.253. The longitudinal polar modes that screen most lie between 20 and 174 meV. One mean stands for them only roughly.", "Electrons, at Γ: the conductivity mass is 0.61, and α uses ⟨√m⟩² = 0.62. Summed over the polar modes, α is 3.27, and with a mean phonon of 60 meV the length √(ħ/2mω) is 10.2 Å. The polaron is bound by 205 meV, and its mass is 1.2.", "Holes, at Γ: the conductivity mass is 16, and α uses ⟨√m⟩² = 17. Summed over the polar modes, α is 17.38, and with a mean phonon of 59 meV the length √(ħ/2mω) is 1.9 Å. The polaron is bound by 2070 meV, and its mass is 28000. The polaron's binding and mass count as no value, since so strongly coupled a carrier may well trap itself and hop, which a large polaron's model doesn't describe."]}, "run_times": {"this_property": ["r²SCAN DFPT Γ-point phonons, permittivity and Born charges with their ground state (44 atoms, 24 k-points, further k-points of its own for the field's response): 3.6 min on 16 vCPUs (AMD EPYC).", "r²SCAN single point with band energies (44 atoms, 24 k-points, bands at 105 k-points): 76 s on 16 vCPUs (AMD EPYC).", "Together these used 78 vCPU-minutes."]}}